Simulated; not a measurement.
{"formula": "Mo2O3(PO4)2", "space_group": "P2_1/m", "property": "effective masses", "method": {"name": "r²SCAN without spin–orbit coupling or phonons, as the bare bands' conductivity masses, averaged over each edge's carriers at 300 K", "program": "The DFT code and BoltzTraP2 26.3.1"}, "notes": ["A carrier's mass is the harmonic mean over directions.", "The distance to the next band is the least at one k-point, among the states within 0.1 eV of the edge.", "Values are capped at 50 mₑ. A heavier mass is only rough, and the interpolation's noise can make it far too light.", "Coordinates of k are in the reciprocal axes of the conventional cell.", "The remaining notes are on the crystal's structure and ground state.", "The gap in r²SCAN is typically 20 to 30% too narrow, by our tests."], "caution": "Some of these results are doubtful; see the notes after them.", "structure": {"cell": {"a": 7.539, "b": 6.349, "c": 9.037, "beta": 105.06}, "sites": [["Mo", "2e", 0.1036, 0.25, 0.214], ["Mo", "2e", 0.3256, 0.25, 0.6495], ["P", "2e", 0.5658, 0.25, 0.3822], ["P", "2e", 0.9913, 0.25, 0.8317], ["O", "2e", 0.1003, 0.25, 0.7046], ["O", "2e", 0.1277, 0.25, 0.9862], ["O", "2e", 0.145, 0.25, 0.4134], ["O", "2e", 0.3998, 0.25, 0.2492], ["O", "2e", 0.4697, 0.25, 0.8224], ["O", "2e", 0.5187, 0.25, 0.5393], ["O", "2e", 0.8733, 0.25, 0.1551], ["O", "4f", 0.1347, 0.5578, 0.1989], ["O", "4f", 0.3107, 0.5545, 0.6172]], "relaxed_in": "r²SCAN", "starting_structure": "a calculated one from the Materials Project"}, "values": {"electron_mass_mₑ": 7.8, "electron_masses_by_direction_mₑ": {"along b": 3.8, "at 17° from a": 9.5, "at 17° from the normal to the ab plane": "over 50"}, "electron_density_of_states_mass_mₑ": 10, "effective_density_of_conduction_states_at_300_K_per_cm3": 7.9e+20, "conduction_bottom_at": "near k = (0, 0.22, 0.5)", "distance_to_the_next_conduction_band_eV": 0.16, "hole_mass_mₑ": 3.6, "hole_masses_by_direction_mₑ": {"along b": 1.5, "at 2° from [101]": 6.6, "at 13° from [10−1]": 36}, "hole_density_of_states_mass_mₑ": 6.1, "effective_density_of_valence_states_at_300_K_per_cm3": 3.8e+20, "valence_top_at": "near k = (0.33, 0, 0.25)", "distance_to_the_next_valence_band_eV": 0.28}, "ground_state": {"method": "r²SCAN", "program": "dft", "energy_above_hull_meV_per_atom": 7, "magnetic_order": "none"}, "notes_on_the_results": {"notes": ["Electrons, whose edge lies at a point near k = (0, 0.22, 0.5): 3.83 mₑ along b, 9.48 at 17° from a and 57 at 17° from the normal to the ab plane, with a harmonic mean of 7.81. Their density-of-states mass, with all bands and valleys, is 9.96 mₑ. At the edge's own wavevector, the next band lies 0.51 eV higher. Among the states within 0.1 eV of the edge, that vertical distance falls to about 0.16 eV.", "HSE06 puts the valence top at zone-boundary point k = (0, 0, 0.5), so the holes' masses may differ from these.", "The remaining notes are on the crystal's structure and ground state.", "The crystal's relaxation began in space group P-1 with 30 atoms in the primitive cell, and ended within 0.03 Å of the higher symmetry of space group P2_1/m.", "The crystal lies 7 meV per atom above another structure of this formula, one built by analogy with a form of W₂P₂O₁₁, in space group Pnma."], "on_the_method": {"known_error": "We have no test on bands as narrow as its electrons' and holes', whose masses depend strongly on the functional, and whose real carriers often hop as small polarons."}}, "run_times": {"this_property": ["r²SCAN single point with band energies, 6 runs (30 atoms, 24 k-points): from 9 s (bands at 2 k-points) to 71 s (bands at 303 k-points) on 16 vCPUs (Intel Xeon), summing to 3.9 min.", "BoltzTraP2, band interpolation and Boltzmann transport (30 atoms, 8 bands, 612 irreducible k-points): 9 s on 4 vCPUs (AMD EPYC).", "Together these used 63 vCPU-minutes."]}}